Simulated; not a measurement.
{"formula": "Cu2ZrSb2O4Se2", "space_group": "I4/mmm", "property": "orbital make-up of the electronic states", "method": {"name": "r²SCAN, with Löwdin's projections of the states", "program": "our DFT code", "known_error": "In our tests on 61 crystals, our DFT code and VASP agreed within 0.05 eV on a centre and 1 point on a share nine times in ten, but another choice of orbitals often changes a share by 10 to 60% of itself, and typically moves a centre by 0.1 eV, or by 0.3 for an early metal's d and 0.7 for a metal's p."}, "notes": ["Our DFT code projects the states on free atoms' orbitals, made orthogonal by Löwdin's method, and our own script averages over energy, so counts and shares are approximate.", "A shell's centre is the mean energy of the middle 80% of its filled states, over all its element's atoms, and its marks are the means around their 10% and 90% points. Its count includes its share of the bonds, so a formally empty shell has one too.", "What a shell has below the lowest energy that is counted, as in the 2s bands of N, O and F, is left out, so its count can be short.", "Energies are from the Fermi level, and states are counted down to −12 eV, or −17 for Sb 5s. A shell may have gaps between its marks, so its centre is a mean and needn't be a level. Weight in a distant band can pull a mark far out, and the centre too.", "Densities of states are of both spins, and are converged to about 5%, except beside narrow peaks and in dips. Those at the Fermi level are averaged over about 0.1 eV, so beside a steep edge they take in its tail.", "The rest of the states lies in shells that aren't named, such as most elements' outer s, or in no orbital, as between the atoms. Most metals' empty p shells aren't projected on, so their neighbours' counts and shares take in part of that weight.", "These states are calculated without spin–orbit coupling, which would split Sb 5p and Se 4p.", "The remaining notes are on the crystal's structure and ground state.", "r²SCAN puts Cu's and Ag's filled d levels too high, so such a compound's gap is typically 0.8 to 1.5 eV too narrow, and can close."], "structure": {"cell": {"a": 3.713, "c": 23.578}, "sites": [["Cu", "4d", 0, 0.5, 0.25], ["Zr", "2a", 0, 0, 0], ["Sb", "4e", 0, 0, 0.3941], ["O", "8g", 0, 0.5, 0.0534], ["Se", "4e", 0, 0, 0.1795]], "relaxed_in": "r²SCAN", "starting_structure": "a calculated one from the Alexandria database"}, "values": {"filled_shells": {"Cu 3d": {"electrons_per_atom": 9.8, "centre_eV": -2.57, "lower_mark_eV": -4.1, "upper_mark_eV": -1.3}, "Zr 4d": {"electrons_per_atom": 1.7, "centre_eV": -6.38, "lower_mark_eV": -8.3, "upper_mark_eV": -3.4}, "Sb 5s": {"electrons_per_atom": 1.8, "centre_eV": -8.54, "lower_mark_eV": -11.4, "upper_mark_eV": -2.5}, "Sb 5p": {"electrons_per_atom": 1.6, "centre_eV": -5.88, "lower_mark_eV": -8.0, "upper_mark_eV": -1.9}, "O 2p": {"electrons_per_atom": 5.0, "centre_eV": -5.8, "lower_mark_eV": -8.6, "upper_mark_eV": -3.8}, "Se 4p": {"electrons_per_atom": 4.8, "centre_eV": -3.82, "lower_mark_eV": -6.6, "upper_mark_eV": -0.9}}, "states_at_the_fermi_level_per_eV_per_atom": 0.008, "mean_states_per_eV_per_atom_in_ranges_from_the_fermi_level": {"−1.5 to 0 eV": 0.4, "−0.3 to 0 eV": 0.079, "0 to 0.3 eV": 0.004, "0 to 1.5 eV": 0.28}, "shares_at_the_fermi_level_percent": {"Se 4p": 45, "Cu 3d": 26, "Sb 5s": 10, "O 2p": 8, "Sb 5p": 6, "Zr 4d": 2, "the rest": 4}, "states_at_the_fermi_level_per_eV_per_atom_of_its_element": {"Cu 3d": 0.011, "Zr 4d": 0.002, "Sb 5s": 0.004, "Sb 5p": 0.003, "O 2p": 0.002, "Se 4p": 0.019}}, "ground_state": {"method": "r²SCAN", "program": "our DFT code", "energy_above_hull_meV_per_atom": 101, "magnetic_order": "none"}, "notes_on_the_results": {"notes": ["Within 1.5 eV of the Fermi level the density of states, per eV and atom and averaged over about 0.1 eV, is highest (1.04) at −1.35 eV. It stays above half of that from −1.53 to −1.07 eV, which reaches beyond those 1.5 eV. Within 1.5 eV of the Fermi level it is lowest (0.003) at +0.10 eV."]}, "run_times": {"this_property": ["Our DFT code, r²SCAN single point with density of states (11 atoms, 10×10×10 k-mesh, 18×18×18 k-mesh for the density of states): 39 s on 16 vCPUs (AMD EPYC)."]}}